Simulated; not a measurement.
{"formula": "InAlP2", "space_group": "I-42d", "property": "doping limits", "method": {"name": "r²SCAN supercells of the charged native defects, at one k-point, corrected for their size, and set against HSE06's band edges", "program": "VASP 6.6.1, with our DFT code for the band edges and the permittivity, and pydefect 0.10.1 for the correction", "known_error": "Where two crystals' limits differed by 0.75 eV or more, the one with the lower value had reached the higher measured carrier density in 26 of 26 p-type pairs, mostly against three oxides, and 36 of 47 n-type ones, and in wide gaps the limits can be too hopeful by 0.7 eV or more."}, "notes": ["The limits are from vacancies of In, Al and P; interstitial In, Al and P; the antisites P on Al, P on In, Al on P, In on P and In on Al. Net charges are in brackets, with any spin. With its electrons paired, each is taken at its usual charges, or, if it has none, at growing charges of both signs, up to one that is too great for it, and beyond 4 only as far as its ions' full charges lead. Unpaired electrons are tried where one of those states has a level for them. A listed state needn't be the defect's stable one anywhere in the gap, and at a high charge may include carriers that the host traps beside it. The supercell has 48 atoms, and its images lie 10.6 Å apart. There, at one mean-value k-point, away from Γ, VASP relaxed 51 defect structures with PBEsol, and then, with r²SCAN, each defect's best at each charge that it held. A relaxation stops, often at its first step in the second functional, once it is predicted to gain under 4 meV more in the first or 8 meV in the second, and that gain is counted. One that runs out of steps may have up to 50 meV left. The size correction (after Kumagai and Oba) uses a static permittivity of 10.9 to 11.1 by axis.", "A limit is the Fermi level at which the first of these native defects costs nothing, and says nothing of whether a dopant dissolves or is shallow.", "The remaining notes are on the crystal's structure and ground state.", "The gap in r²SCAN is typically 20 to 30% too narrow, by our tests."], "values": {"host_band_gap_eV": 2.36, "p_type_limit_above_valence_band_eV": -0.12, "n_type_limit_below_conduction_band_eV": -0.38, "growth_for_these_limits": "the best for each doping"}, "structure": {"cell": {"a": 5.691, "c": 11.327}, "sites": [["In", "4a", 0, 0, 0], ["Al", "4b", 0, 0, 0.5], ["P", "8d", 0.2773, 0.25, 0.125]], "relaxed_in": "r²SCAN", "starting_structure": "a calculated one from the Alexandria database"}, "ground_state": {"method": "r²SCAN", "program": "our DFT code", "energy_above_hull_meV_per_atom": 0, "magnetic_order": "none"}, "notes_on_the_results": {"notes": ["Aligned by the mean electrostatic potential, HSE06's valence-band top lies 0.28 eV below r²SCAN's, and its conduction-band bottom 0.07 eV above r²SCAN's, whose gap is 2.00 eV with the supercell's settings. The chemical potentials are bounded by the crystal's competing phases, calculated in our DFT code with r²SCAN at 0 K. Any lower form of its own formula is ignored.", "p-type limit: −0.12 eV, counted from the valence-band top into the gap, and so inside the band. Only with the Fermi level there would interstitial Al (3+) and P on Al (2+) cost nothing. By HSE06's edges that is too near the edge to tell whether p-type doping is hindered. This is in the growth that favours p-type doping most, with chemical potentials, counted from the elements at 0 K, of −0.31 eV for In, −1.04 eV for Al and −0.45 eV for P, in equilibrium with solid AlP from the Materials Project and solid InP from the Materials Project.", "In that growth, with the Fermi level at the valence-band top, the formation energies, in the order in which the donors would pin it, are 0.37 eV for interstitial Al (3+), 0.25 eV for P on Al (2+), 0.73 eV for P on In (2+), 1.25 eV for the P vacancy (3+), 1.25 eV for interstitial In (3+), 1.43 eV for interstitial Al (2+, spin 1/2), 2.30 eV for interstitial P (3+), 1.59 eV for the P vacancy (2+, spin 1/2), 2.11 eV for interstitial In (2+, spin 1/2), 2.42 eV for interstitial P (2+, spin 1/2), 1.48 eV for P on Al (+, spin 1/2), 1.64 eV for the P vacancy (+), 1.66 eV for P on In (+, spin 1/2), 2.54 eV for interstitial P (+) and 2.87 eV for interstitial In (+). Interstitial Al (3+) has 4 P at 2.37 to 2.40 Å.", "n-type limit: −0.38 eV, counted from the conduction-band bottom into the gap, and so inside the band. Only with the Fermi level there would the Al vacancy (3−) cost nothing. This is in the growth that favours n-type doping most, with chemical potentials, counted from the elements at 0 K, of 0.00 eV for In, −0.74 eV for Al and −0.76 eV for P, in equilibrium with elemental In, solid AlP from the Materials Project and solid InP from the Materials Project.", "In that growth, with the Fermi level at the conduction-band bottom, the formation energies, in the order in which the acceptors would pin it, are 1.15 eV for the Al vacancy (3−), 1.21 eV for the In vacancy (3−), 2.30 eV for the P vacancy (3−), 3.14 eV for the P vacancy (4−, spin 1/2), 1.66 eV for In on P (2−), 1.91 eV for the Al vacancy (2−, spin 1/2), 2.00 eV for the In vacancy (2−, spin 1/2), 2.18 eV for the P vacancy (2−, spin 1/2), 2.24 eV for Al on P (2−), 5.00 eV for interstitial P (3−), 1.99 eV for In on P (−, spin 1/2), 2.06 eV for the P vacancy (−), 4.77 eV for interstitial P (2−, spin 1/2), 2.74 eV for Al on P (−, spin 1/2) and 3.08 eV for interstitial P (−). Where a defect costs more at a greater charge, by these energies it never takes that charge with the Fermi level in the gap. Around the Al vacancy (3−), its 4 nearest P (at first 2.37 Å away) move about 0.1 Å inwards.", "In on Al (2−) and In on Al (−) are left out, since each doesn't hold that charge here, and gives electrons to the conduction band or to distant atoms. Whether a defect holds a charge was tested only in PBEsol or r²SCAN, so a state that is left out might be held with the Fermi level between r²SCAN's band edge and HSE06's. The n-type limit lies beyond r²SCAN's own band edge, so such a state could pin the Fermi level sooner."]}, "run_times": {"this_property": ["Our DFT code, r²SCAN single point (8 atoms, 75 k-points): 5 s on 4 vCPUs (AMD EPYC).", "Our DFT code, HSE06 single point with band energies (8 atoms, 75 k-points, bands at 3 k-points): 38 s on 16 vCPUs (AMD EPYC).", "Our DFT code, r²SCAN single point with band energies (8 atoms, 5×5×5 k-mesh, bands at 4 k-points): 6 s on 4 vCPUs (AMD EPYC).", "Our DFT code, r²SCAN DFPT Γ-point phonons, permittivity and Born charges with their ground state (8 atoms, 75 k-points, 7×7×7 k-mesh for the density and further k-points of its own for the field's response): 26 s on 16 vCPUs (AMD EPYC).", "pydefect, finite-size charge corrections, 81 runs: 2 to 3 s each on 4 vCPUs, summing to 2.8 min.", "Its runs, timed or not, include those on the perfect crystal, and any on an element, but not those behind its hull of competing phases."]}}